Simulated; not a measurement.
{"formula": "C13H12N4O2", "space_group": "P2_1/m", "property": "orbital make-up of the electronic states", "method": {"name": "r²SCAN+rVV10, with Löwdin's projections of the states", "program": "our DFT code", "known_error": "In our tests on 61 crystals, our DFT code and VASP agreed within 0.05 eV on a centre and 1 point on a share nine times in ten, but another choice of orbitals often changes a share by 10 to 60% of itself, and typically moves a centre by 0.1 eV, or by 0.3 for an early metal's d and 0.7 for a metal's p."}, "notes": ["Our DFT code projects the states on free atoms' orbitals, made orthogonal by Löwdin's method, and our own script averages over energy, so counts and shares are approximate.", "A shell's centre is the mean energy of the middle 80% of its filled states, over all its element's atoms, and its marks are the means around their 10% and 90% points. Its count includes its share of the bonds, so a formally empty shell has one too.", "Energies are from the valence-band top, and states are counted down to −12 eV. A shell may have gaps between its marks, so its centre is a mean and needn't be a level. Weight in a distant band can pull a mark far out, and the centre too.", "The shares of the highest filled and the lowest empty state are means over any states that are degenerate with them. Those within 0.3 eV can differ, since a flatter band nearby can outweigh that state.", "The rest of the states lies in shells that aren't named, such as most elements' outer s, or in no orbital, as between the atoms."], "caution": "Some of these results are doubtful; see the notes after them.", "values": {"filled_shells": {"C 2p": {"electrons_per_atom": 2.6, "centre_eV": -5.5, "lower_mark_eV": -9.3, "upper_mark_eV": -1.6}, "H 1s": {"electrons_per_atom": 0.7, "centre_eV": -6.23, "lower_mark_eV": -9.9, "upper_mark_eV": -3.1}, "O 2p": {"electrons_per_atom": 4.4, "centre_eV": -4.17, "lower_mark_eV": -7.8, "upper_mark_eV": -1.2}, "N 2p": {"electrons_per_atom": 3.4, "centre_eV": -5.02, "lower_mark_eV": -10.2, "upper_mark_eV": -1.3}}, "shares_within_0.3_eV_of_the_valence_band_top_percent": {"C 2p": 51, "N 2p": 27, "O 2p": 19, "H 1s": 1, "the rest": 1}, "shares_within_0.3_eV_of_the_conduction_band_bottom_percent": {"C 2p": 52, "N 2p": 38, "O 2p": 7, "the rest": 3}, "shares_of_the_highest_filled_state_percent": {"C 2p": 47, "N 2p": 32, "O 2p": 18, "H 1s": 1, "the rest": 1}, "shares_of_the_lowest_empty_state_percent": {"C 2p": 53, "N 2p": 37, "O 2p": 7, "the rest": 3}}, "structure": {"cell": {"a": 7.718, "b": 6.19, "c": 12.203, "beta": 94.91}, "sites": [["C", "2e", 0.0182, 0.25, 0.4872], ["C", "2e", 0.0575, 0.25, 0.6006], ["C", "2e", 0.2434, 0.25, 0.6456], ["C", "2e", 0.4287, 0.25, 0.2587], ["C", "2e", 0.4274, 0.25, 0.9171], ["C", "2e", 0.5893, 0.25, 0.1012], ["C", "2e", 0.5899, 0.25, 0.9853], ["C", "2e", 0.7462, 0.25, 0.1674], ["C", "2e", 0.7305, 0.25, 0.5118], ["C", "2e", 0.7501, 0.25, 0.9394], ["C", "2e", 0.7692, 0.25, 0.6256], ["C", "2e", 0.9025, 0.25, 0.119], ["C", "2e", 0.905, 0.25, 0.005], ["H", "2e", 0.0276, 0.25, 0.9683], ["H", "2e", 0.1225, 0.25, 0.4329], ["H", "2e", 0.1545, 0.25, 0.7979], ["H", "2e", 0.2916, 0.25, 0.2735], ["H", "2e", 0.3076, 0.25, 0.9586], ["H", "2e", 0.5963, 0.25, 0.4779], ["H", "2e", 0.6645, 0.25, 0.6796], ["H", "2e", 0.7488, 0.25, 0.2562], ["H", "2e", 0.7507, 0.25, 0.8508], ["H", "2e", 1.0237, 0.25, 0.171], ["H", "4f", 0.4909, 0.1048, 0.2948], ["O", "2e", 0.3632, 0.25, 0.5856], ["O", "2e", 0.4321, 0.25, 0.1421], ["N", "2e", 0.2642, 0.25, 0.757], ["N", "2e", 0.4245, 0.25, 0.8113], ["N", "2e", 0.8548, 0.25, 0.4423], ["N", "2e", 0.9328, 0.25, 0.6703]], "relaxed_in": "r²SCAN+rVV10", "starting_structure": "a measured one from the Crystallography Open Database"}, "ground_state": {"method": "r²SCAN+rVV10", "program": "our DFT code", "energy_above_hull_meV_per_atom": 278, "magnetic_order": "none"}, "notes_on_the_results": {"notes": ["What a shell has below the lowest energy that is counted, as in the 2s bands of N, O and F, is left out, so its count can be short. That limit may run through a band here, so the marks and centres of N 2p may depend on it.", "The remaining notes are on the crystal's structure and ground state.", "In our tests on crystals of molecules, so narrow a gap in r²SCAN+rVV10 was typically 25 to 40% narrower than HSE06's, which may itself be too narrow."]}, "run_times": {"this_property": ["Our DFT code, r²SCAN+rVV10 single point with density of states (62 atoms, 48 k-points, 360-point k-mesh for the density of states): 3.4 min on 16 vCPUs (Intel Xeon)."]}}